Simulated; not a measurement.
{"material": "amorphous Hf₆₆Al₂₂Zr₁₂ oxide", "family": "amorphous high-κ oxides", "design": {"base": "Hf", "second": "Zr", "second_percent": 12, "third": "Al", "third_percent": 22, "fourth": null, "fourth_percent": 0, "nitrogen": 0}, "nominal_atomic_percent": {"Al": 7.61, "Hf": 22.84, "O": 65.4, "Zr": 4.15}, "method": "One cell of this glass, which learned potentials quenched from the melt and DFT then relaxed. One cell's values scatter about the glass's. Springs kept the hot anions from pairing. So fast a quench leaves more disorder than a real glass has, and the composition may really crystallise or unmix. VASP then calculated the cells in r²SCAN+rVV10 at one k-point, without spin. A cell counts as relaxed if no force is over 0.15 eV/Å. A learned potential proposes how the ions follow a strain or a field, and directions in which it slides are pinned. That can leave one cell's modulus a fifth too high. The moduli are Voigt's averages, an upper bound. Neighbours are counted within 1.32 times the cation's usual distance to its three nearest anions, and their means are over the cations. The mean bond length averages each kind of bond's median. The formation energy is from the elements' crystals and molecules, whose runs had their own cutoff and k-meshes, with no correction. The electrons' responses are plain r²SCAN's. The spectrum is of independent electrons on a finer mesh, with the empty bands raised by HSE06's shift. Tauc's line is fitted where α is 30,000 to 200,000 per cm, and no gap is given where it ends well below the cells' lowest transitions. The index is at 633 nm, from ε∞ in a finite field, with that spectrum's dispersion.", "check_against_measurements": {"summary": "Against measurements on dense films and bulk glasses of oxides and oxynitrides, this method's mean error, and its root-mean-square error in a change, were: density 1% low and 5% (45 cases); Young's modulus 18% low and 21% (29 cases); index 1% high and 3% (34 cases); dielectric constant κ 3% low and 37% (76 cases); Tauc gap 13% low and 23% (31 cases, and 1 with no value). Over amorphous materials of all sorts, they were 1% high and 2% for 50 bond lengths, and 1% high and 13% for 53 coordination numbers. No formation energy or thermal conductivity was compared.", "properties": {"density": {"bar": "met", "least_change_taken_as_resolved": "12%"}, "Young's modulus": {"bar": "missed, with an error in a change of 21% (23% among films), against a bar of 11% and 64% for predicting no change", "least_change_taken_as_resolved": "26%"}, "refractive index": {"bar": "missed, with an error in a change of 4.1% among films, against a bar of 3.5% and 19% for predicting no change", "least_change_taken_as_resolved": "7%"}, "dielectric constant κ": {"bar": "missed, with an error in a change of 37% (45% among films), against a bar of 15% and 90% for predicting no change", "least_change_taken_as_resolved": "57%"}, "Tauc gap": {"bar": "missed, with an error in a change of 23%, against a bar of 9% and 39% for predicting no change", "least_change_taken_as_resolved": "26%"}, "mean bond length": {"bar": "missed, with an error in a change of 2.7% among films, against a bar of 2% and 22% for predicting no change", "least_change_taken_as_resolved": "4%"}, "mean coordination number": {"bar": "missed, with an error in a change of 13% (15% among films), against a bar of 10% and 69% for predicting no change", "least_change_taken_as_resolved": "17%"}}}, "atoms_in_the_cell": {"Al": 8, "Hf": 23, "O": 66, "Zr": 4}, "density_g_per_cm3": 7.996, "youngs_modulus_gpa": 160.19, "mean_coordination": 6.057, "mean_bond_length_angstrom": 2.056, "formation_energy_ev_per_atom": -3.619, "static_dielectric_constant": 17.935, "refractive_index": 2.043, "tauc_gap_ev": 5.385, "bulk_modulus_gpa": 141.233, "shear_modulus_gpa": 61.096, "electronic_dielectric_constant": 4.062, "hse06_gap_between_levels_at_gamma_ev": 5.478, "failures": [], "structure_from_the_learned_potential": {"cubic_cell_side_angstrom": 10.613, "positions_angstrom": {"Al": [[8.133, 10.507, 2.31], [5.803, 9.541, 7.612], [5.905, 1.61, 1.293], [2.788, 9.017, 8.673], [10.272, 5.752, 10.565], [0.048, 6.385, 5.803], [0.045, 2.839, 9.881], [0.345, 3.978, 2.475]], "Hf": [[0.551, 1.168, 6.742], [10.387, 8.918, 8.142], [2.976, 5.485, 4.434], [2.779, 5.913, 1.083], [3.206, 2.802, 9.944], [3.214, 2.376, 2.569], [8.575, 2.281, 3.984], [1.624, 5.595, 8.196], [3.66, 3.008, 6.564], [7.71, 6.847, 8.438], [9.218, 3.968, 7.534], [6.936, 4.528, 5.394], [3.045, 10.02, 5.663], [6.087, 6.045, 0.414], [0.664, 0.456, 3.475], [4.577, 6.314, 7.36], [5.772, 0.757, 4.701], [2.64, 9.484, 1.221], [10.042, 8.665, 0.499], [0.69, 7.847, 3.38], [5.676, 9.097, 0.319], [8.124, 0.959, 9.068], [8.216, 6.879, 2.821]], "O": [[7.639, 0.217, 3.991], [9.244, 3.831, 2.888], [6.047, 7.771, 7.479], [5.39, 4.343, 6.778], [7.893, 5.517, 6.915], [8.178, 4.63, 9.342], [9.204, 2.032, 10.493], [10.087, 9.391, 4.324], [1.161, 2.522, 2.971], [7.215, 8.168, 4.292], [10.417, 4.117, 0.752], [0.573, 9.554, 1.878], [3.176, 4.663, 9.154], [6.363, 7.504, 1.912], [5.969, 4.069, 0.381], [2.433, 0.548, 2.288], [2.925, 5.08, 6.569], [9.667, 6.781, 4.374], [1.231, 8.994, 9.807], [6.802, 2.01, 10.228], [7.275, 2.341, 2.206], [10.137, 6.895, 1.626], [4.04, 9.57, 7.451], [8.752, 3.67, 5.522], [1.495, 1.967, 10.151], [9.521, 0.964, 2.514], [8.589, 8.868, 1.885], [7.561, 2.527, 7.79], [6.471, 10.176, 9.124], [3.013, 3.863, 1.177], [6.641, 2.595, 4.839], [1.543, 6.827, 4.94], [7.996, 5.602, 1.209], [4.513, 6.723, 5.334], [3.019, 7.264, 8.205], [3.459, 3.497, 4.432], [4.247, 1.182, 5.911], [2.138, 7.662, 1.901], [6.899, 7.711, 10.097], [6.903, 5.635, 3.81], [10.055, 2.167, 8.182], [1.991, 2.484, 7.412], [4.438, 9.086, 2.015], [9.537, 7.172, 9.614], [5.881, 5.688, 8.905], [9.571, 10.451, 7.094], [4.992, 1.45, 2.988], [4.556, 2.453, 8.417], [3.8, 9.503, 10.119], [6.679, 10.574, 1.27], [10.082, 1.459, 5.05], [0.059, 4.501, 9.035], [1.492, 5.275, 2.871], [9.266, 9.892, 9.693], [2.002, 9.248, 4.109], [4.074, 6.13, 2.884], [4.305, 6.879, 0.276], [4.254, 1.729, 0.669], [8.679, 8.124, 7.16], [0.504, 7.224, 7.324], [1.36, 6.205, 10.284], [6.758, 10.343, 6.355], [0.224, 4.848, 6.59], [4.732, 9.54, 4.626], [1.537, 9.913, 7.352], [1.858, 0.935, 5.167]], "Zr": [[8.163, 3.542, 0.903], [8.39, 9.336, 5.478], [6.206, 3.581, 8.872], [5.229, 7.786, 3.615]]}}, "structure_relaxed_by_dft": {"cubic_cell_side_angstrom": 10.604, "positions_angstrom": {"Al": [[8.137, 10.49, 2.312], [5.786, 9.531, 7.614], [5.904, 1.599, 1.287], [2.776, 9.013, 8.673], [10.28, 5.74, 10.54], [0.043, 6.37, 5.776], [0.045, 2.83, 9.866], [0.345, 3.982, 2.464]], "Hf": [[0.542, 1.161, 6.732], [10.367, 8.904, 8.133], [2.982, 5.484, 4.442], [2.776, 5.937, 1.111], [3.213, 2.823, 9.93], [3.223, 2.398, 2.563], [8.555, 2.302, 3.979], [1.609, 5.591, 8.162], [3.649, 3.005, 6.57], [7.699, 6.85, 8.434], [9.2, 3.953, 7.516], [6.89, 4.539, 5.393], [3.045, 10.013, 5.663], [6.077, 6.025, 0.425], [0.663, 0.481, 3.463], [4.559, 6.27, 7.407], [5.763, 0.765, 4.702], [2.661, 9.503, 1.248], [10.067, 8.649, 0.496], [0.688, 7.871, 3.384], [5.676, 9.069, 0.327], [8.132, 0.93, 9.049], [8.218, 6.876, 2.801]], "O": [[7.632, 0.228, 3.989], [9.24, 3.84, 2.881], [6.005, 7.757, 7.511], [5.372, 4.317, 6.796], [7.851, 5.499, 6.928], [8.182, 4.594, 9.338], [9.203, 2.014, 10.473], [10.098, 9.405, 4.34], [1.17, 2.536, 2.97], [7.229, 8.175, 4.289], [10.408, 4.106, 0.74], [0.585, 9.573, 1.883], [3.233, 4.664, 9.04], [6.364, 7.504, 1.911], [5.946, 4.043, 0.377], [2.453, 0.567, 2.32], [2.903, 5.069, 6.541], [9.663, 6.783, 4.352], [1.216, 8.973, 9.784], [6.799, 1.989, 10.215], [7.265, 2.345, 2.202], [10.132, 6.872, 1.599], [4.026, 9.579, 7.457], [8.717, 3.695, 5.509], [1.506, 1.977, 10.159], [9.509, 0.976, 2.513], [8.619, 8.852, 1.911], [7.56, 2.5, 7.773], [6.47, 10.148, 9.127], [3.028, 3.888, 1.151], [6.619, 2.607, 4.831], [1.545, 6.828, 4.932], [7.974, 5.585, 1.208], [4.544, 6.669, 5.355], [2.992, 7.267, 8.184], [3.474, 3.503, 4.418], [4.221, 1.184, 5.89], [2.106, 7.677, 1.883], [6.91, 7.69, 10.107], [6.881, 5.661, 3.808], [10.05, 2.165, 8.174], [1.975, 2.479, 7.407], [4.44, 9.078, 2.03], [9.536, 7.155, 9.589], [5.893, 5.668, 8.921], [9.534, 10.459, 7.12], [4.992, 1.456, 2.98], [4.55, 2.417, 8.409], [3.787, 9.495, 10.118], [6.682, 10.551, 1.281], [10.056, 1.472, 5.051], [0.062, 4.492, 9.016], [1.502, 5.27, 2.862], [9.254, 9.865, 9.695], [2.023, 9.24, 4.093], [4.067, 6.155, 2.884], [4.303, 6.889, 0.274], [4.249, 1.727, 0.662], [8.647, 8.128, 7.154], [0.481, 7.208, 7.301], [1.384, 6.17, 10.26], [6.74, 10.338, 6.361], [0.216, 4.834, 6.563], [4.741, 9.523, 4.641], [1.522, 9.902, 7.348], [1.842, 0.926, 5.164]], "Zr": [[8.161, 3.53, 0.885], [8.378, 9.357, 5.476], [6.205, 3.548, 8.862], [5.249, 7.769, 3.641]]}}, "run_times": ["melt and quench on the learned potential PET-MAD-S 1.6 (with VASP's single points, to correct its pressure), 6 runs (99 to 101 atoms): 5,763 to 11,593 s each on 4 vCPUs (AMD EPYC, Intel Xeon).", "r²SCAN+rVV10 relaxation in VASP, 6 runs (99 to 101 atoms): 258 to 890 s each on 16 vCPUs (AMD EPYC, Intel Xeon).", "r²SCAN response to a field in VASP, 4 runs (99 to 101 atoms): 1,729 to 2,368 s each on 16 vCPUs (AMD EPYC).", "r²SCAN+rVV10 force constants in VASP, 4 runs (99 to 101 atoms): 467 to 917 s each on 16 vCPUs (AMD EPYC, Intel Xeon).", "r²SCAN+rVV10 elastic constants in VASP, 6 runs (99 to 101 atoms): 798 to 2,097 s each on 16 vCPUs (AMD EPYC, Intel Xeon).", "HSE06 levels in VASP, 4 runs (99 to 101 atoms): 241 to 358 s each on 16 vCPUs (AMD EPYC).", "r²SCAN optical spectrum in VASP, 4 runs (99 to 101 atoms): 545 to 982 s each on 16 vCPUs (AMD EPYC, Intel Xeon)."]}